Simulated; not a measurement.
{"formula": "ScMn3Rh4", "space_group": "Im-3m", "property": "magnetocrystalline anisotropy and orbital moments", "method": {"name": "r²SCAN with spin–orbit coupling, by second variation with a local stand-in for r²SCAN's exchange–correlation kernel in the spins' response", "program": "dft", "known_error": "We haven't tested its orbital moments against measurements."}, "notes": ["These values belong to the calculated collinear order, which may well not be the real one, and another order would have others.", "Orbital moments are means over a site's atoms, within atomic spheres, in second variation, and positive where parallel to the atom's spin.", "The finest k-mesh has 343 points, with 74 empty bands and a smearing of 0.1 eV.", "The remaining notes are on the crystal's structure and ground state.", "r²SCAN can give a metal moments that are too large, or that the real one lacks, and can choose the wrong order.", "r²SCAN's large moments on Mn made several metals' volumes over 5% too large in our tests."], "values": {"anisotropy_constant_MJ_per_m3": null, "spin_magnetisation_T": 1.31, "orbital_moments_μB": {"spins along a": {"Mn": 0.013, "Rh": 0.008}}}, "structure": {"cell": {"a": 6.143}, "sites": [["Sc", "2a", 0, 0, 0], ["Mn", "6b", 0, 0.5, 0.5], ["Rh", "8c", 0.25, 0.25, 0.25]], "relaxed_in": "r²SCAN", "starting_structure": "a calculated one from the Alexandria database"}, "ground_state": {"method": "r²SCAN", "program": "dft", "energy_above_hull_meV_per_atom": 0, "magnetic_order": "ferromagnetic"}, "notes_on_the_results": {"notes": ["Spin–orbit coupling is added to the collinear state by second variation. In r²SCAN the spin moments within atomic spheres are Sc −0.17, Mn 3.83, Rh 0.46 μB.", "The crystal and its order are cubic, so to second order in the coupling no direction is favoured. The fourth-order constant that is left isn't calculated. In a metal it is usually some hundredths of a MJ/m³, but can be much more where an atom has a large orbital moment."]}, "run_times": {"this_property": ["r²SCAN single point with force-theorem magnetic anisotropy (8 atoms, 7×7×7 k-mesh, spin-polarised): 47 s on 4 vCPUs (AMD EPYC)."]}}